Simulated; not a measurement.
{"formula": "KGeON", "space_group": "Pca2_1", "property": "phonon spectrum", "method": {"name": "harmonic phonons by finite displacements in r²SCAN", "program": "The DFT code for the forces and phonopy 4.13 for the interpolation, with our own scripts for the force constants and sums", "known_error": "In our tests of r²SCAN on insulators without moments, the highest optical frequency at Γ, without any longitudinal shift, was typically 1.3% from the measured one (91 crystals) and the entropy at 298 K 1.2% (62), with nine in ten within about 6 and 4%, but one soft polar mode was 30% too low."}, "notes": ["The force constants are from frozen waves at 8 distinct wavevectors, on a superlattice that is at least 10 Å across.", "The LO–TO splitting is from Born charges and ε∞ found by perturbation theory with r²SCAN.", "The optical frequencies at Γ are without the shift of the longitudinal modes.", "The sums over the modes are given whether or not the crystal survives to each temperature, and leave out anharmonicity and thermal expansion.", "An instability between the calculated wavevectors could be missed, as could a weak one to a uniform strain.", "The Debye temperature is that of a Debye spectrum with the same mean frequency, and can lie far from the usual one, which rests on the sound waves.", "The dispersion's lines are in the reciprocal axes of the conventional cell, and run from Γ up to the wave that doubles the primitive cell. A point with * is interpolated, which is least sure for the lowest branches, and can make a real mode imaginary. At ζ = 0 the longitudinal modes have their shift for that direction.", "Wavevectors q are in the reciprocal axes of the conventional cell.", "The remaining notes are on the crystal's structure and ground state.", "The gap in r²SCAN is typically 20 to 30% too narrow, by our tests."], "structure": {"cell": {"a": 5.744, "b": 8.073, "c": 5.23}, "sites": [["K", "4a", 0.0461, 0.1372, 0], ["Ge", "4a", 0.091, 0.5949, 0.0302], ["O", "4a", 0.0295, 0.8044, 0.9964], ["N", "4a", 0.127, 0.5413, 0.3748]], "relaxed_in": "r²SCAN", "starting_structure": "a calculated one from the Materials Project"}, "values": {"has_imaginary_modes": false, "highest_frequency_cm-1": 864, "optical_frequencies_at_gamma_cm-1": [73, 101, 107, 110, 117, 117, 120, 138, 150, 154, 168, 171, 179, 182, 192, 201, 214, 221, 234, 235, 247, 248, 281, 285, 287, 287, 317, 335, 338, 367, 384, 397, 400, 685, 726, 731, 734, 736, 754, 762, 763, 798, 813, 839, 846], "highest_longitudinal_frequency_at_gamma_cm-1": 864, "frequencies_at_zone_boundary_cm-1": {"q = (0, 1/2, 0)": [33, 39, 73, 84, 94, 109, 116, 132, 136, 138, 142, 143, 156, 157, 159, 167, 184, 192, 202, 216, 218, 234, 235, 242, 262, 280, 287, 288, 288, 317, 335, 339, 368, 383, 399, 406, 685, 726, 732, 739, 752, 762, 763, 798, 805, 813, 839, 863], "q = (1/2, 1/2, 0)": [72, 72, 101, 101, 113, 113, 115, 115, 121, 121, 150, 150, 158, 158, 171, 171, 189, 189, 211, 211, 249, 249, 257, 257, 268, 268, 278, 278, 294, 294, 349, 349, 363, 363, 407, 407, 708, 708, 738, 738, 756, 756, 790, 790, 811, 811, 849, 849], "q = (1/2, 0, 0)": [72, 72, 84, 84, 98, 98, 114, 114, 139, 139, 152, 152, 162, 162, 179, 179, 186, 186, 206, 206, 245, 245, 258, 258, 268, 268, 279, 279, 296, 296, 350, 350, 370, 370, 406, 406, 709, 709, 734, 734, 755, 755, 789, 789, 811, 811, 851, 851], "q = (0, 0, 1/2)": [85, 85, 95, 95, 113, 113, 126, 126, 133, 133, 151, 151, 163, 163, 166, 166, 184, 184, 198, 198, 230, 230, 230, 230, 278, 278, 280, 280, 297, 297, 364, 364, 382, 382, 414, 414, 727, 727, 736, 736, 737, 737, 752, 752, 828, 828, 841, 841], "q = (0, 1/2, 1/2)": [94, 94, 109, 109, 119, 119, 122, 122, 132, 132, 141, 141, 158, 158, 174, 174, 186, 186, 190, 190, 228, 228, 233, 233, 274, 274, 286, 286, 296, 296, 366, 366, 372, 372, 420, 420, 726, 726, 730, 730, 746, 746, 752, 752, 827, 827, 843, 843], "q = (1/2, 1/2, 1/2)": [95, 95, 95, 95, 125, 125, 125, 125, 140, 140, 140, 140, 166, 166, 166, 166, 204, 204, 204, 204, 242, 242, 242, 242, 282, 282, 282, 282, 306, 306, 306, 306, 408, 408, 408, 408, 735, 735, 735, 735, 748, 748, 748, 748, 835, 835, 835, 835], "q = (1/2, 0, 1/2)": [95, 95, 95, 95, 126, 126, 126, 126, 148, 148, 148, 148, 161, 161, 161, 161, 200, 200, 200, 200, 242, 242, 242, 242, 286, 286, 286, 286, 306, 306, 306, 306, 410, 410, 410, 410, 735, 735, 735, 735, 747, 747, 747, 747, 835, 835, 835, 835]}, "dispersion_cm-1": {"(ζ, 0, 0)": {"ζ = 0": [0, 0, 0, 76, 101, 107, 110, 117, 117, 137, 137, 150, 154, 168, 172, 179, 182, 192, 201, 214, 221, 234, 247, 248, 254, 281, 285, 287, 287, 317, 338, 367, 381, 384, 397, 400, 685, 731, 734, 735, 754, 762, 763, 797, 810, 836, 839, 846], "ζ = 1/4*": [35, 55, 70, 95, 96, 109, 110, 114, 126, 128, 133, 153, 165, 172, 176, 176, 187, 190, 202, 205, 228, 244, 245, 256, 257, 278, 279, 289, 294, 303, 344, 363, 369, 380, 398, 408, 693, 723, 733, 736, 746, 774, 778, 779, 809, 831, 846, 848], "ζ = 1/2": [72, 72, 84, 84, 98, 98, 114, 114, 139, 139, 152, 152, 162, 162, 179, 179, 186, 186, 206, 206, 245, 245, 258, 258, 268, 268, 279, 279, 296, 296, 350, 350, 370, 370, 406, 406, 709, 709, 734, 734, 755, 755, 789, 789, 811, 811, 851, 851]}, "(0, ζ, 0)": {"ζ = 0": [0, 0, 0, 73, 101, 107, 110, 117, 118, 120, 142, 150, 154, 168, 171, 179, 192, 201, 214, 216, 222, 234, 235, 247, 248, 281, 285, 287, 287, 317, 335, 338, 369, 384, 400, 407, 685, 726, 734, 735, 752, 762, 763, 797, 804, 813, 839, 864], "ζ = 1/4*": [21, 26, 55, 76, 103, 104, 110, 120, 126, 129, 141, 152, 156, 165, 169, 169, 192, 197, 202, 215, 220, 234, 235, 245, 256, 280, 286, 287, 288, 317, 335, 339, 369, 383, 400, 406, 685, 726, 733, 738, 752, 762, 763, 798, 804, 813, 839, 864], "ζ = 1/2": [33, 39, 73, 84, 94, 109, 116, 132, 136, 138, 142, 143, 156, 157, 159, 167, 184, 192, 202, 216, 218, 234, 235, 242, 262, 280, 287, 288, 288, 317, 335, 339, 368, 383, 399, 406, 685, 726, 732, 739, 752, 762, 763, 798, 805, 813, 839, 863]}, "(0, 0, ζ)": {"ζ = 0": [0, 0, 0, 73, 101, 107, 110, 117, 119, 120, 137, 150, 154, 168, 171, 179, 182, 192, 201, 215, 221, 234, 235, 247, 248, 281, 287, 287, 304, 317, 335, 367, 381, 384, 397, 400, 726, 731, 734, 735, 747, 754, 763, 796, 813, 819, 839, 846], "ζ = 1/4*": [48, 55, 94, 100, 101, 107, 115, 124, 125, 128, 147, 147, 155, 158, 175, 178, 181, 193, 197, 203, 207, 226, 241, 242, 260, 279, 281, 282, 300, 322, 336, 378, 382, 392, 401, 402, 727, 729, 734, 739, 744, 745, 747, 774, 818, 831, 841, 844], "ζ = 1/2": [85, 85, 95, 95, 113, 113, 126, 126, 133, 133, 151, 151, 163, 163, 166, 166, 184, 184, 198, 198, 230, 230, 230, 230, 278, 278, 280, 280, 297, 297, 364, 364, 382, 382, 414, 414, 727, 727, 736, 736, 737, 737, 752, 752, 828, 828, 841, 841]}}, "density_of_states": {"bin_width_cm-1": 50, "percent_of_modes": [1, 7, 16, 15, 10, 12, 4, 6, 4, 0, 0, 0, 0, 0, 11, 5, 8, 0]}, "mean_frequency_cm-1": 355, "mean_frequency_by_element_cm-1": {"K": 141, "Ge": 287, "O": 394, "N": 597}, "debye_temperature_of_the_mean_frequency_K": 680, "widest_gap_cm-1": 260, "branch_groups": [{"branches": 36, "range_cm-1": [0, 425], "kinetic_energy_percent": {"K": 33, "Ge": 30, "O": 24, "N": 13}}, {"branches": 12, "range_cm-1": [685, 864], "kinetic_energy_percent": {"N": 62, "O": 28}}], "zero_point_energy_meV_per_atom": 65.9, "vibrational_free_energy_meV_per_atom": {"50 K": 66, "100 K": 64, "200 K": 53, "298 K": 34, "600 K": -59, "1000 K": -238}, "vibrational_entropy_J_per_K_mol_atoms": {"50 K": 1.5, "100 K": 6.0, "200 K": 14.8, "298 K": 21.8, "600 K": 36.7, "1000 K": 48.8}, "isochoric_heat_capacity_J_per_K_mol_atoms": {"50 K": 3.7, "100 K": 9.6, "200 K": 15.9, "298 K": 19.1, "600 K": 22.9, "1000 K": 24.2}, "isochoric_specific_heat_at_298_K_J_per_g_K": 0.538, "mean_on_site_force_constant_N_per_m": {"K": 51, "Ge": 496, "O": 198, "N": 346}, "rms_displacement_along_one_axis_at_298_K_Å": {"K": 0.115, "Ge": 0.066, "O": 0.101, "N": 0.083}, "rms_displacement_along_one_axis_at_0_K_Å": {"K": 0.058, "Ge": 0.034, "O": 0.062, "N": 0.054}, "rms_displacement_by_axis_at_298_K_Å": {"K": {"a": 0.134, "b": 0.108, "c": 0.101}, "Ge": {"a": 0.065, "b": 0.072, "c": 0.06}, "O": {"a": 0.119, "b": 0.081, "c": 0.098}, "N": {"a": 0.073, "b": 0.103, "c": 0.068}}}, "ground_state": {"method": "r²SCAN", "program": "dft", "energy_above_hull_meV_per_atom": 0, "magnetic_order": "none"}, "notes_on_the_results": {"notes": ["The zone's boundary is listed only where a wave doubles the cell. The softest mode there has 63% of its kinetic energy on Ge, 13% on K, 13% on N and 11% on O, and moves the atoms mostly along a."]}, "run_times": {"this_property": ["r²SCAN single point, 25 runs (16 atoms, 64 k-points): 21 to 27 s each on 4 vCPUs (AMD EPYC), summing to 10 min.", "r²SCAN single point, 84 runs (32 atoms, 32 k-points): 12 to 19 s each on 16 vCPUs (AMD EPYC), summing to 21 min.", "r²SCAN DFPT permittivity and Born charges with their ground state (16 atoms, 36 k-points, further k-points of its own for the field's response): 47 s on 4 vCPUs (Intel Xeon 6975P-C).", "phonopy, phonon spectrum and thermal properties from given force constants (16 atoms): 3 s on 4 vCPUs (AMD EPYC).", "phonopy, phonon density of states from given force constants (16 atoms): 2 s on 4 vCPUs (AMD EPYC).", "phonopy, phonon dispersion from given force constants (16 atoms): 2 s on 4 vCPUs (AMD EPYC).", "Together these used 6.4 vCPU-hours."]}}